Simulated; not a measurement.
{"formula": "Cu2TiAl", "space_group": "Fm-3m", "property": "orbital make-up of the electronic states", "method": {"name": "r²SCAN, with Löwdin's projections of the states", "program": "our DFT code", "known_error": "In our tests on 61 crystals, our DFT code and VASP agreed within 0.05 eV on a centre and 1 point on a share nine times in ten, but another choice of orbitals often changes a share by 10 to 60% of itself, and typically moves a centre by 0.1 eV, or by 0.3 for an early metal's d and 0.7 for a metal's p."}, "notes": ["Our DFT code projects the states on free atoms' orbitals, made orthogonal by Löwdin's method, and our own script averages over energy, so counts and shares are approximate.", "A shell's centre is the mean energy of the middle 80% of its filled states, over all its element's atoms, and its marks are the means around their 10% and 90% points. Its count includes its share of the bonds, so a formally empty shell has one too.", "Energies are from the Fermi level, and states are counted down to −12 eV, or −17 for Ti 3d and Al 3p. A shell may have gaps between its marks, so its centre is a mean and needn't be a level. Weight in a distant band can pull a mark far out, and the centre too.", "Densities of states are of both spins, and are converged to about 5%, except beside narrow peaks and in dips. Those at the Fermi level are averaged over about 0.1 eV, so beside a steep edge they take in its tail.", "The rest of the states lies in shells that aren't named, such as most elements' outer s, or in no orbital, as between the atoms. Most metals' empty p shells aren't projected on, so their neighbours' counts and shares take in part of that weight."], "values": {"filled_shells": {"Cu 3d": {"electrons_per_atom": 9.7, "centre_eV": -4.01, "lower_mark_eV": -4.9, "upper_mark_eV": -2.9}, "Ti 3d": {"electrons_per_atom": 3.1, "centre_eV": -2.36, "lower_mark_eV": -5.4, "upper_mark_eV": -0.4}, "Al 3p": {"electrons_per_atom": 2.9, "centre_eV": -3.66, "lower_mark_eV": -6.7, "upper_mark_eV": -1.1}}, "states_at_the_fermi_level_per_eV_per_atom": 0.4, "mean_states_per_eV_per_atom_in_ranges_from_the_fermi_level": {"−1.5 to 0 eV": 0.43, "−0.3 to 0 eV": 0.34, "0 to 0.3 eV": 0.5, "0 to 1.5 eV": 0.85}, "shares_at_the_fermi_level_percent": {"Ti 3d": 64, "Cu 3d": 12, "Al 3p": 11, "the rest": 13}, "states_at_the_fermi_level_per_eV_per_atom_of_its_element": {"Cu 3d": 0.093, "Ti 3d": 1.02, "Al 3p": 0.18}}, "structure": {"cell": {"a": 5.98}, "sites": [["Cu", "8c", 0.25, 0.25, 0.25], ["Ti", "4a", 0, 0, 0], ["Al", "4b", 0.5, 0.5, 0.5]], "relaxed_in": "r²SCAN", "starting_structure": "a measured one from the Crystallography Open Database"}, "ground_state": {"method": "r²SCAN", "program": "our DFT code", "energy_above_hull_meV_per_atom": 0, "magnetic_order": "none"}, "notes_on_the_results": {"notes": ["Within 1.5 eV of the Fermi level the density of states, per eV and atom and averaged over about 0.1 eV, is highest (1.60) at +1.00 eV. It stays above half of that from +0.58 to +1.18 eV. Within 1.5 eV of the Fermi level it is lowest (0.24) at −0.40 eV."]}, "run_times": {"this_property": ["Our DFT code, r²SCAN single point with density of states (4 atoms, 10×10×10 k-mesh, 19×19×19 k-mesh for the density of states): 11 s on 4 vCPUs (Intel Xeon)."]}}